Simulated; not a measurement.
{"formula": "Hf2TaSn", "space_group": "P4/mmm", "property": "plasma frequency and Fermi velocity", "method": {"name": "r²SCAN", "program": "The DFT code and BoltzTraP2 26.3.1", "known_error": "In our tests on 28 metals, its plasma frequencies missed the measured ones by 13% in the median and were mostly too high, most of all in the magnets Fe and FeSn, at 1.7 and 2.6 times the measured."}, "notes": ["BoltzTraP2 interpolated the bands from 555 irreducible k-points. The sums over the Fermi surface are at 300 K, without spin–orbit coupling. The plasma frequency is Drude's, unscreened. All electrons are taken to have one mean free path λ, which isn't calculated. Correlations that make electrons heavier are left out."], "values": {"plasma_frequency_eV": 3.92, "rms_fermi_velocity_1e5_m_per_s": 4.69, "resistivity_times_mean_free_path_1e-16_ohm_m2": 15.5}, "structure": {"cell": {"a": 3.591, "c": 6.397}, "sites": [["Hf", "2g", 0, 0, 0.2403], ["Ta", "1c", 0.5, 0.5, 0], ["Sn", "1d", 0.5, 0.5, 0.5]], "relaxed_in": "r²SCAN", "starting_structure": "a calculated one from the Alexandria database"}, "ground_state": {"method": "r²SCAN", "program": "dft", "energy_above_hull_meV_per_atom": 58, "magnetic_order": "none"}, "notes_on_the_results": {"notes": ["On their own k-mesh, these sums have 0.55 states per eV and atom at the Fermi level.", "The resistivity times λ is 15.9 × 10⁻¹⁶ Ω m² in the ab plane and 14.8 along c, with a harmonic mean of 15.5."]}, "run_times": {"this_property": ["r²SCAN single point with band energies, 5 runs (4 atoms, 512 k-points): from 10 s (bands at 90 k-points) to 20 s (bands at 555 k-points) on 4 vCPUs (AMD EPYC), summing to 84 s.", "BoltzTraP2, band interpolation and Boltzmann transport, 3 runs (4 atoms, 5 bands): from 3 s (90 irreducible k-points) to 5 s (224 irreducible k-points) on 4 vCPUs (AMD EPYC), summing to 12 s.", "Together these used 6.4 vCPU-minutes."]}}